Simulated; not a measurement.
{"material": "amorphous Si₅₇B₄₃ oxynitride with 17% N", "nominal_atomic_percent": {"B": 16.26, "N": 10.57, "O": 51.62, "Si": 21.55}, "how_its_cells_were_made": "The learned potential PET-MAD-S 1.6 cooled 6 melts of about 100 atoms (starting temperature 4000 to 4400 K) at 110 to 120 K/ps, with its pressure corrected to DFT's, to 45% of their starting temperature, and then to 300 K in a few ps. VASP, in r²SCAN+rVV10 without spin, then relaxed each glass's atoms and volume at 0 K. Springs kept the hot anions from pairing. So fast a quench leaves more disorder than a real glass has, and the composition may really crystallise or unmix.", "caution": "Some of these results are doubtful; see the notes after them.", "cell": "Number 2 of 6. One cell's values scatter about the glass's.", "atoms_in_the_cell": {"B": 16, "N": 10, "O": 51, "Si": 21}, "structure": {"method": "A learned potential's quench, last relaxed in r²SCAN+rVV10 by our DFT code.", "cubic_cell_side_angstrom": 10.941, "positions_angstrom": {"B": [[0.9, 7.71, 8.77], [4.98, 6.08, 5.01], [1.75, 6.79, 0.17], [9.14, 0.04, 3.67], [0.23, 10.27, 10.73], [5.74, 7.41, 3.14], [5.8, 7.38, 7.11], [1.88, 4.31, 10.69], [2.67, 0.36, 10.46], [2.72, 0.85, 2.14], [10.33, 8.01, 6.67], [7.93, 3.92, 2.1], [6.91, 2.26, 0.61], [4.83, 3.64, 5.12], [0.85, 2.94, 10.0], [7.3, 7.61, 9.37]], "N": [[6.4, 1.31, 1.55], [3.97, 0.56, 2.79], [0.39, 8.02, 7.64], [10.42, 2.93, 3.54], [5.72, 6.21, 6.27], [1.39, 10.8, 10.02], [3.88, 2.56, 4.91], [2.15, 3.43, 9.56], [2.52, 5.56, 0.04], [1.3, 1.81, 5.37]], "O": [[0.15, 9.69, 1.0], [9.99, 5.21, 8.35], [10.13, 5.75, 0.11], [6.4, 2.6, 10.32], [4.45, 4.87, 4.66], [8.39, 5.2, 2.06], [2.81, 0.82, 0.78], [8.7, 9.71, 3.64], [0.69, 8.77, 3.37], [8.12, 4.78, 6.54], [10.06, 10.57, 9.92], [8.47, 1.12, 3.39], [2.79, 0.65, 7.33], [8.61, 7.23, 9.44], [3.78, 0.45, 9.67], [4.79, 7.04, 4.04], [10.51, 0.15, 4.07], [6.58, 7.31, 8.25], [10.84, 5.49, 2.88], [0.74, 3.66, 0.26], [6.17, 10.02, 2.93], [6.24, 4.31, 8.26], [10.22, 8.97, 5.67], [10.52, 4.92, 5.57], [5.96, 3.52, 5.85], [1.41, 7.5, 9.94], [4.29, 2.57, 8.18], [6.84, 9.81, 5.5], [6.99, 7.74, 3.66], [4.35, 10.65, 5.29], [5.08, 8.52, 6.84], [6.75, 8.22, 10.47], [5.48, 7.47, 1.8], [5.34, 4.98, 10.65], [9.78, 7.55, 1.86], [7.22, 3.45, 3.19], [4.97, 9.8, 0.69], [4.29, 7.41, 10.41], [9.37, 7.04, 6.56], [7.99, 3.05, 1.03], [3.76, 5.27, 8.63], [5.4, 0.14, 7.58], [1.43, 7.37, 1.33], [1.58, 10.14, 5.46], [1.72, 4.26, 4.34], [1.55, 1.15, 2.75], [2.46, 3.87, 6.83], [0.2, 0.36, 7.43], [7.93, 4.81, 10.06], [10.9, 2.13, 9.4], [6.06, 1.37, 4.27]], "Si": [[6.54, 4.74, 6.75], [0.47, 1.7, 3.85], [9.79, 5.92, 1.72], [4.12, 0.96, 8.19], [6.49, 4.15, 9.82], [2.33, 3.17, 5.36], [0.24, 8.35, 1.88], [0.09, 4.37, 4.07], [3.18, 3.78, 8.26], [5.38, 8.24, 0.39], [4.46, 1.05, 4.36], [0.16, 0.55, 9.02], [1.49, 0.51, 6.43], [9.2, 5.73, 9.7], [5.43, 10.02, 6.33], [9.57, 5.45, 6.75], [4.02, 5.81, 10.16], [7.16, 9.31, 3.98], [0.31, 9.61, 4.66], [5.32, 10.9, 1.85], [7.04, 1.83, 3.1]]}}, "density": {"method": "The volume that VASP's r²SCAN+rVV10 gave after the learned potential's quench.", "known_error": "It was 4% from the measured density (root mean square) in 45 oxide glasses and dense films.", "g_per_cm3": 2.18}, "thermal_conductivity": {"method": "Calculated by the harmonic theory of Allen and Feldman, in r²SCAN+rVV10 without spin, by our plane-wave PAW DFT code. That relaxed the cell's atoms again at its volume, to 0.003 eV/Å, and found its force constants by perturbation theory, at 500 eV and Γ. They were interpolated to 4×4×4 wavevectors, with the long-ranged forces of the Born charges. A mode's diffusivity sums its couplings to the others by the heat flux, and we gave that sum's delta function a Gaussian's standard deviation of 1.8 meV, which is four spacings of the lower half of the modes. The modes have Bose–Einstein statistics, and the structure is frozen at every temperature. Anharmonicity, the long free paths of sound waves, any electrons' heat and a film's interfaces are left out.", "known_error": "It usually reads low, and it failed its check on films. For about 55 bulk oxide glasses at room temperature, it gave a median 0.8 of the measured value, and 0.65 to 1.1 for eight in ten. About a quarter of those were measured as diffusivities, which we multiplied by our own heat capacities. For 19 oxide and nitride films the median was 0.8 too, but that range was 0.5 to 1.6, and it predicted the changes between one laboratory's films no better than assuming none. In–Zn and In–Ga–Zn oxides read 0.45 to 0.75, and no oxide of Hf or Zr could be checked. Other temperatures are nearly unchecked, and the cold values can be much lower still, as Si₃N₄'s was at 100 K.", "at_300_k_w_per_m_k": 0.815, "along_x_y_and_z_at_300_k_w_per_m_k": [0.621, 0.813, 1.01], "by_temperature_w_per_m_k": {"100 K": 0.379, "150 K": 0.537, "200 K": 0.655, "250 K": 0.745, "300 K": 0.815, "400 K": 0.917, "500 K": 0.985, "600 K": 1.03}}, "dielectric_response": {"method": "Perturbation theory in r²SCAN+rVV10 by our DFT code, on a shifted 2×2×2 mesh, with the ions' part from the harmonic modes at Γ. One soft mode can dominate that part in a cell.", "known_error": "These weren't themselves checked against measurements. In 356 oxide cells both constants were a median 2% above those of a method in VASP, whose static constant erred by about 25% against measured oxides. That one was 1.6 to 1.8 times too high for five of nine films with much La or Zr, and only 0.4 to 0.6 of the four highest measured constants, those of Nb₂O₅, SrTa₂O₆, LaLuO₃ and a bismuth borate.", "electronic_dielectric_constant": 2.36, "static_dielectric_constant": 4.11, "mean_born_charges_e": {"B": 2.15, "N": -1.86, "O": -1.64, "Si": 3.23}}, "notes_on_the_results": {"caution": ["In this cell, as last relaxed in r²SCAN+rVV10 by our DFT code, boron has only two neighbours within 2 Å at 1 of 16 sites. The learned potential's fast quench often leaves such atoms, which a real glass needn't have. In r²SCAN+rVV10, cells with them typically have a harmonic mode at 1,800 to 2,100 cm⁻¹, which cells without them lack."]}, "run_times": ["r²SCAN+rVV10 relaxation, perturbation theory with a field and Allen–Feldman sums in our DFT code (98 atoms): 386 s on 16 vCPUs (AMD EPYC)."]}